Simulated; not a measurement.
{"formula": "ScHfFeCu", "space_group": "P4mm", "property": "magnetic ground state among collinear orders", "method": {"name": "r²SCAN", "program": "dft", "known_error": "On metals of V to Ni other than oxides and halides in our tests, it told rightly whether a magnet has a net moment or is an antiferromagnet in 82 of 96, made strong magnets' net moments 14% too large on average, and gave moments to 13 of 22 that have no magnetic order. Its competing phases and elements may have used any of our builds. Put on one zero, their energies agreed within 0.13 meV per atom in nine of ten, but about one magnetic run in fifty ended in another state."}, "notes": ["The moments are spins alone, and a site's is that within a sphere whose radius is about 0.4 of its atom's shortest bond.", "The values with spin–orbit coupling rest on a further run, with no atom moved and the spins started along c. All the others leave it out.", "Moments that are too large can reverse the polarisation's sign, as they do in iron.", "r²SCAN puts the magnetic metals Cr, Fe and Co too low in energy beside many of their compounds, so one that has been made can seem unstable, most of all where that element is among its competing phases.", "In our tests r²SCAN made most magnetic metals' net moments too large, a few by over half. A weak moment can be several times too large, and even a large one may not be real."], "caution": "Some of these results are doubtful; see the notes after them.", "values": {"magnetic_order": "ferromagnetic", "kind_of_order_is_decided_in_this_method": true, "net_moment_μB_per_formula_unit": 0.65, "magnetisation_T": 0.12, "site_moments_μB": {"Sc": -0.21, "Hf": -0.2, "Fe": 1.46}, "spin_polarisation_at_fermi_level_percent": -9, "with_spin_orbit": {"sizes_of_spin_moments_μB": {"Sc": 0.21, "Hf": 0.2, "Fe": 1.45}, "net_spin_moment_μB_per_formula_unit": 0.64}, "without_it_on_the_same_k_points": {"sizes_of_spin_moments_μB": {"Sc": 0.21, "Hf": 0.2, "Fe": 1.45}, "net_spin_moment_μB_per_formula_unit": 0.64}, "list_of_orders": [{"order": "parallel spins", "energy_meV_per_magnetic_atom": 0}, {"order": "spins opposed in none of the Fe–Fe pairs at 3.20 Å and half at 6.38 Å", "energy_meV_per_magnetic_atom": 6.5}, {"order": "spins opposed in none of the Fe–Fe pairs at 3.20 Å and all at 6.38 Å", "energy_meV_per_magnetic_atom": 16.1}, {"order": "spins opposed in half of the Fe–Fe pairs at 3.20 Å and none at 6.38 Å", "energy_meV_per_magnetic_atom": 36}, {"order": "spins opposed in all of the Fe–Fe pairs at 3.20 Å and none at 6.38 Å (0.9 μB on Fe)", "energy_meV_per_magnetic_atom": 83}]}, "structure": {"cell": {"a": 3.201, "c": 6.388}, "sites": [["Sc", "1a", 0, 0, 0], ["Hf", "1a", 0, 0, 0.4751], ["Fe", "1b", 0.5, 0.5, 0.2556], ["Cu", "1b", 0.5, 0.5, 0.7323]], "relaxed_in": "r²SCAN", "starting_structure": "a calculated one from the Alexandria database"}, "ground_state": {"method": "r²SCAN", "program": "dft", "energy_above_hull_meV_per_atom": 103}, "notes_on_the_results": {"notes": ["By their coarse meshes of k-points, the list's energies can be several meV off.", "The polarisation is averaged over about 0.1 eV, and is negative since it favours the minority spin.", "This is the lowest state found from 12 collinear starts. The list's distances and energies, per Fe, are from rougher runs with fewer k-points, on the structure relaxed from parallel spins. With the two compared states relaxed and with the full k-points, the best other state lies 5.3 meV per Fe higher. The list leaves out further states, from +52 up."]}}